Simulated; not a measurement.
{"material": "amorphous Be₀.₅Ta₀.₅O₁.₅N₀.₁₇ on GaN", "family": "amorphous insulators on GaN and silicon carbide", "design": {"channel": "GaN", "host": "Be", "guest": "Ta", "share": 0.5, "nitrogen": 0.1}, "what": "one periodic stack of amorphous Be₀.₅Ta₀.₅O₁.₅N₀.₁₇ and GaN(0001), with two interfaces", "formula": "Be22Ga120Ta22H18N128O74", "method": "Quenched from the melt with the learned potential PET-MAD, and partly relaxed in r²SCAN with the channel's inner planes held. The barriers use this stack's line-up, HSE06 edges for the channel, and dielectric-dependent PBE0 edges for the vibrating glass. The channel is two mirrored halves, whose backs are capped with hydrogen and face each other across a gap.", "check_against_measurements": {"summary": "Barriers for holes were compared with 18 photoemission values from three groups, mostly of simple oxides on GaN. A change of insulator within one group's values was 0.63 eV off, against 1.03 eV for predicting no change, but among the metal oxides alone it was hardly better than predicting no change. Barriers for electrons failed the same check (1.6 eV off, no better than no change), and oxynitrides, the interface's own dipole and the other properties are unchecked.", "properties": {"barrier for holes": {"bar": "missed, with an error in a change of 0.63 eV, where 0.5 was allowed and predicting no change gives 1.03", "least_change_taken_as_resolved": "0.65 eV"}}, "failed": {"barrier for electrons": "an error in a change of 1.63 eV, against a bar of 0.50 and 1.60 for predicting no change"}}, "known_limit": "Against 12 measured cases on GaN and SiC, ten of this method's conduction edges were within about 0.8 eV, as often high as low. MgO's was about 3 eV too low, and that of an oxide of Al and Ti 1.5 eV too high. So a change in the barrier for electrons between insulators was no better than predicting none.", "caveats": ["By our own rule, a cell is partly crystallised if its cations' strongest Bragg peak is over half a perfect crystal's. Glassy ones have 0.15 to 0.4 of it, and some lie between.", "The hybrid's gaps of these glasses can miss those of real films by about 2 eV either way. Silica's is 9.9 eV against a measured 8.9 (Afanas'ev and Stesmans, 2000), and MgO's barriers on GaN are 2.3 eV for holes and 0.1 for electrons, against a measured 1.2 and 2.8 (Supardan and colleagues, 2019)."], "against_photoemission": "This very pair wasn't compared. In the check's Ta₂O₅ on GaN, the insulator's conduction edge over the channel's valence edge is 0.78 eV above one group's measured value, and the barrier for holes is 0.44 eV above one group's measured value. Nitrogen moves the valence edge, and this design may miss by another amount.", "quench_ps": 14.7, "partly_crystallised": false, "strongest_bragg_peak_of_the_cations": 0.169, "barriers_ev": {"electrons": 0.935, "holes": 1.211}, "r2scan_gap_at_one_k_point_ev": 2.373, "largest_force_left_ev_angstrom": 0.106, "structure_from_learned_potential": {"lattice_angstrom": [[9.567, 5.524, 0.0], [-9.567, 5.524, 0.0], [0.0, 0.0, 44.891]], "sites_fractional": [["Ga", 0.9988, 0.4963, 0.6245], ["Ga", 0.1609, 0.8288, 0.6245], ["Ga", 0.9973, 0.9954, 0.6227], ["Ga", 0.1679, 0.3335, 0.6242], ["Ga", 0.3335, 0.664, 0.6244], ["Ga", 0.3378, 0.1655, 0.6271], ["Ga", 0.4995, 0.4936, 0.6244], ["Ga", 0.6661, 0.8198, 0.6283], ["Ga", 0.511, 0.0004, 0.6269], ["Ga", 0.6503, 0.3191, 0.6243], ["Ga", 0.8314, 0.6598, 0.6261], ["Ga", 0.8356, 0.1657, 0.6241], ["N", 0.166, 0.665, 0.6107], ["N", 0.335, 0.9946, 0.6134], ["N", 0.167, 0.1646, 0.611], ["N", 0.3352, 0.4986, 0.6106], ["N", 0.5038, 0.8303, 0.6126], ["N", 0.4923, 0.3296, 0.608], ["N", 0.667, 0.6602, 0.6107], ["N", 0.8271, 0.9927, 0.6118], ["N", 0.6693, 0.1628, 0.61], ["N", 0.8263, 0.4895, 0.6122], ["N", 0.9945, 0.8261, 0.6097], ["N", 0.0004, 0.3323, 0.6098], ["Ga", 0.1668, 0.6666, 0.5671], ["Ga", 0.3341, 0.0001, 0.5683], ["Ga", 0.1677, 0.167, 0.5675], ["Ga", 0.334, 0.4996, 0.5671], ["Ga", 0.5013, 0.8334, 0.5682], ["Ga", 0.4986, 0.3329, 0.5662], ["Ga", 0.6669, 0.6661, 0.5675], ["Ga", 0.8316, 0.9984, 0.5677], ["Ga", 0.6669, 0.1661, 0.567], ["Ga", 0.832, 0.4986, 0.5679], ["Ga", 0.9988, 0.8318, 0.5667], ["Ga", 0.0, 0.3333, 0.5668], ["N", 0.0, 0.5, 0.5529], ["N", 0.1667, 0.8333, 0.5529], ["N", 0.0, 0.0, 0.5529], ["N", 0.1667, 0.3333, 0.5529], ["N", 0.3333, 0.6667, 0.5529], ["N", 0.3333, 0.1667, 0.5529], ["N", 0.5, 0.5, 0.5529], ["N", 0.6667, 0.8333, 0.5529], ["N", 0.5, 0.0, 0.5529], ["N", 0.6667, 0.3333, 0.5529], ["N", 0.8333, 0.6667, 0.5529], ["N", 0.8333, 0.1667, 0.5529], ["Ga", 0.0, 0.5, 0.5093], ["Ga", 0.1667, 0.8333, 0.5093], ["Ga", 0.0, 0.0, 0.5093], ["Ga", 0.1667, 0.3333, 0.5093], ["Ga", 0.3333, 0.6667, 0.5093], ["Ga", 0.3333, 0.1667, 0.5093], ["Ga", 0.5, 0.5, 0.5093], ["Ga", 0.6667, 0.8333, 0.5093], ["Ga", 0.5, 0.0, 0.5093], ["Ga", 0.6667, 0.3333, 0.5093], ["Ga", 0.8333, 0.6667, 0.5093], ["Ga", 0.8333, 0.1667, 0.5093], ["N", 0.1667, 0.6667, 0.495], ["N", 0.3333, 1.0, 0.495], ["N", 0.1667, 0.1667, 0.495], ["N", 0.3333, 0.5, 0.495], ["N", 0.5, 0.8333, 0.495], ["N", 0.5, 0.3333, 0.495], ["N", 0.6667, 0.6667, 0.495], ["N", 0.8333, 1.0, 0.495], ["N", 0.6667, 0.1667, 0.495], ["N", 0.8333, 0.5, 0.495], ["N", 0.0, 0.8333, 0.495], ["N", 1.0, 0.3333, 0.495], ["Ga", 0.1667, 0.6667, 0.4514], ["Ga", 0.3333, 1.0, 0.4514], ["Ga", 0.1667, 0.1667, 0.4514], ["Ga", 0.3333, 0.5, 0.4514], ["Ga", 0.5, 0.8333, 0.4514], ["Ga", 0.5, 0.3333, 0.4514], ["Ga", 0.6667, 0.6667, 0.4514], ["Ga", 0.8333, 1.0, 0.4514], ["Ga", 0.6667, 0.1667, 0.4514], ["Ga", 0.8333, 0.5, 0.4514], ["Ga", 0.0, 0.8333, 0.4514], ["Ga", 1.0, 0.3333, 0.4514], ["N", 0.0, 0.5, 0.4372], ["N", 0.1667, 0.8333, 0.4372], ["N", 0.0, 0.0, 0.4372], ["N", 0.1667, 0.3333, 0.4372], ["N", 0.3333, 0.6667, 0.4372], ["N", 0.3333, 0.1667, 0.4372], ["N", 0.5, 0.5, 0.4372], ["N", 0.6667, 0.8333, 0.4372], ["N", 0.5, 0.0, 0.4372], ["N", 0.6667, 0.3333, 0.4372], ["N", 0.8333, 0.6667, 0.4372], ["N", 0.8333, 0.1667, 0.4372], ["Ga", 0.0, 0.5, 0.3936], ["Ga", 0.1667, 0.8333, 0.3936], ["Ga", 0.0, 0.0, 0.3936], ["Ga", 0.1667, 0.3333, 0.3936], ["Ga", 0.3333, 0.6667, 0.3936], ["Ga", 0.3333, 0.1667, 0.3936], ["Ga", 0.5, 0.5, 0.3936], ["Ga", 0.6667, 0.8333, 0.3936], ["Ga", 0.5, 0.0, 0.3936], ["Ga", 0.6667, 0.3333, 0.3936], ["Ga", 0.8333, 0.6667, 0.3936], ["Ga", 0.8333, 0.1667, 0.3936], ["N", 0.1667, 0.6667, 0.3793], ["N", 0.3333, 1.0, 0.3793], ["N", 0.1667, 0.1667, 0.3793], ["N", 0.3333, 0.5, 0.3793], ["N", 0.5, 0.8333, 0.3793], ["N", 0.5, 0.3333, 0.3793], ["N", 0.6667, 0.6667, 0.3793], ["N", 0.8333, 1.0, 0.3793], ["N", 0.6667, 0.1667, 0.3793], ["N", 0.8333, 0.5, 0.3793], ["N", 0.0, 0.8333, 0.3793], ["N", 1.0, 0.3333, 0.3793], ["H", 0.3333, 1.0, 0.3566], ["H", 0.1667, 0.1667, 0.3566], ["H", 0.3333, 0.5, 0.3566], ["H", 0.5, 0.8333, 0.3566], ["H", 0.6667, 0.6667, 0.3566], ["H", 0.6667, 0.1667, 0.3566], ["H", 0.8333, 0.5, 0.3566], ["H", 0.0, 0.8333, 0.3566], ["H", 1.0, 0.3333, 0.3566], ["Ga", 0.0027, 0.506, 0.0], ["Ga", 0.1749, 0.8447, 0.9978], ["Ga", 0.0039, 0.0093, 0.0018], ["Ga", 0.1696, 0.3409, 0.0031], ["Ga", 0.3375, 0.6735, 0.0021], ["Ga", 0.344, 0.1749, 0.9971], ["Ga", 0.5077, 0.5125, 0.9999], ["Ga", 0.6728, 0.8431, 0.0011], ["Ga", 0.5053, 0.0068, 0.0005], ["Ga", 0.6684, 0.3413, 0.0009], ["Ga", 0.8394, 0.6793, 0.0003], ["Ga", 0.8347, 0.1776, 0.9991], ["N", 0.1693, 0.6748, 0.0132], ["N", 0.3391, 0.0085, 0.0137], ["N", 0.1762, 0.1733, 0.0134], ["N", 0.3382, 0.5066, 0.015], ["N", 0.5049, 0.8407, 0.0152], ["N", 0.5017, 0.3418, 0.0138], ["N", 0.6743, 0.6782, 0.0156], ["N", 0.8369, 0.0115, 0.0148], ["N", 0.6689, 0.1747, 0.015], ["N", 0.8361, 0.51, 0.0141], ["N", 0.0083, 0.8426, 0.0138], ["N", 0.0007, 0.3401, 0.0157], ["Ga", 0.1665, 0.6678, 0.0573], ["Ga", 0.334, 0.0012, 0.0572], ["Ga", 0.1689, 0.1673, 0.0575], ["Ga", 0.3346, 0.5009, 0.0582], ["Ga", 0.5012, 0.8347, 0.0582], ["Ga", 0.4997, 0.3339, 0.0574], ["Ga", 0.6679, 0.6681, 0.0582], ["Ga", 0.8334, 0.0017, 0.0579], ["Ga", 0.6673, 0.1675, 0.0579], ["Ga", 0.8337, 0.5013, 0.0576], ["Ga", 0.0014, 0.834, 0.0575], ["Ga", 0.999, 0.3337, 0.0583], ["N", 0.0, 0.5, 0.0721], ["N", 0.1667, 0.8333, 0.0721], ["N", 0.0, 0.0, 0.0721], ["N", 0.1667, 0.3333, 0.0721], ["N", 0.3333, 0.6667, 0.0721], ["N", 0.3333, 0.1667, 0.0721], ["N", 0.5, 0.5, 0.0721], ["N", 0.6667, 0.8333, 0.0721], ["N", 0.5, 0.0, 0.0721], ["N", 0.6667, 0.3333, 0.0721], ["N", 0.8333, 0.6667, 0.0721], ["N", 0.8333, 0.1667, 0.0721], ["Ga", 0.0, 0.5, 0.1157], ["Ga", 0.1667, 0.8333, 0.1157], ["Ga", 0.0, 0.0, 0.1157], ["Ga", 0.1667, 0.3333, 0.1157], ["Ga", 0.3333, 0.6667, 0.1157], ["Ga", 0.3333, 0.1667, 0.1157], ["Ga", 0.5, 0.5, 0.1157], ["Ga", 0.6667, 0.8333, 0.1157], ["Ga", 0.5, 0.0, 0.1157], ["Ga", 0.6667, 0.3333, 0.1157], ["Ga", 0.8333, 0.6667, 0.1157], ["Ga", 0.8333, 0.1667, 0.1157], ["N", 0.1667, 0.6667, 0.13], ["N", 0.3333, 1.0, 0.13], ["N", 0.1667, 0.1667, 0.13], ["N", 0.3333, 0.5, 0.13], ["N", 0.5, 0.8333, 0.13], ["N", 0.5, 0.3333, 0.13], ["N", 0.6667, 0.6667, 0.13], ["N", 0.8333, 1.0, 0.13], ["N", 0.6667, 0.1667, 0.13], ["N", 0.8333, 0.5, 0.13], ["N", 0.0, 0.8333, 0.13], ["N", 1.0, 0.3333, 0.13], ["Ga", 0.1667, 0.6667, 0.1736], ["Ga", 0.3333, 1.0, 0.1736], ["Ga", 0.1667, 0.1667, 0.1736], ["Ga", 0.3333, 0.5, 0.1736], ["Ga", 0.5, 0.8333, 0.1736], ["Ga", 0.5, 0.3333, 0.1736], ["Ga", 0.6667, 0.6667, 0.1736], ["Ga", 0.8333, 1.0, 0.1736], ["Ga", 0.6667, 0.1667, 0.1736], ["Ga", 0.8333, 0.5, 0.1736], ["Ga", 0.0, 0.8333, 0.1736], ["Ga", 1.0, 0.3333, 0.1736], ["N", 0.0, 0.5, 0.1878], ["N", 0.1667, 0.8333, 0.1878], ["N", 0.0, 0.0, 0.1878], ["N", 0.1667, 0.3333, 0.1878], ["N", 0.3333, 0.6667, 0.1878], ["N", 0.3333, 0.1667, 0.1878], ["N", 0.5, 0.5, 0.1878], ["N", 0.6667, 0.8333, 0.1878], ["N", 0.5, 0.0, 0.1878], ["N", 0.6667, 0.3333, 0.1878], ["N", 0.8333, 0.6667, 0.1878], ["N", 0.8333, 0.1667, 0.1878], ["Ga", 0.0, 0.5, 0.2314], ["Ga", 0.1667, 0.8333, 0.2314], ["Ga", 0.0, 0.0, 0.2314], ["Ga", 0.1667, 0.3333, 0.2314], ["Ga", 0.3333, 0.6667, 0.2314], ["Ga", 0.3333, 0.1667, 0.2314], ["Ga", 0.5, 0.5, 0.2314], ["Ga", 0.6667, 0.8333, 0.2314], ["Ga", 0.5, 0.0, 0.2314], ["Ga", 0.6667, 0.3333, 0.2314], ["Ga", 0.8333, 0.6667, 0.2314], ["Ga", 0.8333, 0.1667, 0.2314], ["N", 0.1667, 0.6667, 0.2457], ["N", 0.3333, 1.0, 0.2457], ["N", 0.1667, 0.1667, 0.2457], ["N", 0.3333, 0.5, 0.2457], ["N", 0.5, 0.8333, 0.2457], ["N", 0.5, 0.3333, 0.2457], ["N", 0.6667, 0.6667, 0.2457], ["N", 0.8333, 1.0, 0.2457], ["N", 0.6667, 0.1667, 0.2457], ["N", 0.8333, 0.5, 0.2457], ["N", 0.0, 0.8333, 0.2457], ["N", 1.0, 0.3333, 0.2457], ["H", 0.3333, 1.0, 0.2684], ["H", 0.1667, 0.1667, 0.2684], ["H", 0.3333, 0.5, 0.2684], ["H", 0.5, 0.8333, 0.2684], ["H", 0.6667, 0.6667, 0.2684], ["H", 0.6667, 0.1667, 0.2684], ["H", 0.8333, 0.5, 0.2684], ["H", 0.0, 0.8333, 0.2684], ["H", 1.0, 0.3333, 0.2684], ["O", 0.8463, 0.8617, 0.7593], ["Ta", 0.1438, 0.5631, 0.7946], ["O", 0.7662, 0.2163, 0.7966], ["N", 0.5535, 0.8489, 0.9084], ["O", 0.3432, 0.0204, 0.8456], ["Be", 0.0111, 0.537, 0.9272], ["O", 0.0039, 0.9325, 0.9036], ["Be", 0.1752, 0.6812, 0.879], ["N", 0.839, 0.771, 0.8164], ["O", 0.8385, 0.0335, 0.9173], ["Be", 0.6567, 0.8325, 0.6958], ["O", 0.6511, 0.1523, 0.9032], ["O", 0.1372, 0.336, 0.9633], ["N", 0.683, 0.2058, 0.7128], ["Be", 0.5593, 0.8805, 0.739], ["Be", 0.756, 0.7631, 0.7849], ["Ta", 0.5343, 0.856, 0.865], ["N", 0.8259, 0.198, 0.9565], ["O", 0.955, 0.1936, 0.7616], ["Be", 0.4306, 0.1845, 0.8487], ["O", 0.4694, 0.9792, 0.7967], ["N", 0.1601, 0.66, 0.7131], ["Ta", 0.883, 0.0207, 0.7401], ["Ta", 0.0032, 0.2267, 0.9362], ["O", 0.2114, 0.344, 0.8671], ["O", 0.5204, 0.4688, 0.6649], ["Be", 0.7351, 0.1058, 0.6876], ["Ta", 0.0031, 0.7532, 0.8305], ["Be", 0.6944, 0.6165, 0.9441], ["O", 0.9957, 0.9845, 0.6636], ["Ta", 0.993, 0.6555, 0.6918], ["O", 0.0309, 0.35, 0.8173], ["Ta", 0.1286, 0.1187, 0.8789], ["O", 0.845, 0.4503, 0.9157], ["Be", 0.6583, 0.6048, 0.6783], ["O", 0.0229, 0.5302, 0.6659], ["O", 0.5544, 0.3824, 0.9089], ["O", 0.2782, 0.1727, 0.6694], ["O", 0.1285, 0.541, 0.8617], ["O", 0.8196, 0.6339, 0.6685], ["O", 0.2818, 0.0086, 0.7599], ["O", 0.3289, 0.5151, 0.7212], ["O", 0.6329, 0.5519, 0.7173], ["O", 0.1459, 0.3618, 0.6642], ["O", 0.3715, 0.5256, 0.9126], ["O", 0.4353, 0.4087, 0.7652], ["Ta", 0.8673, 0.884, 0.9317], ["Ta", 0.7225, 0.4175, 0.8839], ["Be", 0.6743, 0.1813, 0.8672], ["O", 0.5893, 0.6752, 0.7791], ["Ta", 0.3297, 0.0223, 0.8004], ["O", 0.3093, 0.9911, 0.701], ["Ta", 0.4982, 0.683, 0.9381], ["O", 0.1126, 0.8259, 0.6647], ["Be", 0.4825, 0.6797, 0.8024], ["O", 0.5899, 0.265, 0.8585], ["O", 0.2045, 0.8842, 0.9575], ["O", 0.676, 0.972, 0.7614], ["O", 0.575, 0.0038, 0.6691], ["O", 0.0035, 0.5968, 0.8147], ["O", 0.1372, 0.8794, 0.8059], ["O", 0.4896, 0.2809, 0.7096], ["Be", 0.1967, 0.8159, 0.9261], ["Ta", 0.5019, 0.5657, 0.7412], ["O", 0.7027, 0.6974, 0.914], ["O", 0.8568, 0.1899, 0.6653], ["Ta", 0.657, 0.032, 0.9313], ["O", 0.7156, 0.8266, 0.8664], ["O", 0.8587, 0.5215, 0.7191], ["O", 0.0308, 0.346, 0.71], ["O", 0.3855, 0.177, 0.9549], ["Be", 0.0145, 0.3314, 0.7429], ["O", 0.6763, 0.8578, 0.9589], ["Ta", 0.2049, 0.529, 0.6936], ["O", 0.3331, 0.2137, 0.872], ["Ta", 0.133, 0.0021, 0.6892], ["O", 0.7848, 0.594, 0.869], ["N", 0.546, 0.5592, 0.9597], ["O", 0.5322, 0.5513, 0.864], ["Ta", 0.3937, 0.4132, 0.8853], ["N", 0.8471, 0.0459, 0.8108], ["O", 0.5501, 0.8067, 0.8235], ["Be", 0.6889, 0.6717, 0.8771], ["O", 0.1347, 0.6675, 0.9139], ["O", 0.9735, 0.1372, 0.8653], ["O", 0.1489, 0.1909, 0.9169], ["O", 0.2124, 0.7348, 0.7727], ["O", 0.8335, 0.3247, 0.8645], ["O", 0.9687, 0.4878, 0.9601], ["Ta", 0.6646, 0.0293, 0.801], ["O", 0.0675, 0.4591, 0.7621], ["Be", 0.9999, 0.28, 0.679], ["Ta", 0.8645, 0.9317, 0.8387], ["O", 0.3276, 0.6487, 0.6653], ["O", 0.1151, 0.7784, 0.8646], ["O", 0.3448, 0.798, 0.8691], ["O", 0.0509, 0.9676, 0.8483], ["O", 0.4174, 0.2184, 0.8086], ["O", 0.366, 0.688, 0.9616], ["O", 0.0617, 0.8284, 0.718], ["O", 0.5236, 0.0099, 0.9596], ["Be", 0.4547, 0.31, 0.6762], ["O", 0.6687, 0.3454, 0.9594], ["O", 0.4365, 0.8993, 0.7316], ["O", 0.6316, 0.0406, 0.8505], ["O", 0.2855, 0.9563, 0.9075], ["N", 0.5293, 0.2224, 0.6574], ["O", 0.0511, 0.0643, 0.72], ["Be", 0.2808, 0.9141, 0.8726], ["O", 0.0213, 0.3537, 0.9073], ["O", 0.6292, 0.347, 0.7667], ["O", 0.7658, 0.9925, 0.7058], ["O", 0.3219, 0.5896, 0.8014], ["O", 0.6611, 0.7568, 0.6683], ["O", 0.5685, 0.7601, 0.7238], ["Be", 0.5298, 0.3004, 0.9417], ["Ta", 0.6739, 0.3682, 0.7271], ["Be", 0.3095, 0.026, 0.9394], ["O", 0.8403, 0.7183, 0.9588], ["Be", 0.8163, 0.3645, 0.9484], ["O", 0.9814, 0.0176, 0.9611], ["Ta", 0.2471, 0.8395, 0.7356], ["Be", 0.9171, 0.2198, 0.797], ["Ta", 0.0238, 0.3535, 0.8605], ["Ta", 0.5061, 0.1108, 0.691], ["Be", 0.4924, 0.3264, 0.7817]]}, "structure_after_r2scan": {"lattice_angstrom": [[9.567, 5.524, 0.0], [-9.567, 5.524, 0.0], [0.0, 0.0, 44.891]], "sites_fractional": [["Ga", 0.9976, 0.4951, 0.6244], ["Ga", 0.1599, 0.8272, 0.6244], ["Ga", 0.9964, 0.9936, 0.6225], ["Ga", 0.1666, 0.332, 0.6238], ["Ga", 0.3323, 0.6619, 0.6244], ["Ga", 0.3347, 0.1632, 0.6267], ["Ga", 0.4986, 0.4916, 0.6244], ["Ga", 0.6646, 0.8177, 0.6283], ["Ga", 0.5104, 0.9992, 0.6267], ["Ga", 0.65, 0.3172, 0.6245], ["Ga", 0.8304, 0.6583, 0.626], ["Ga", 0.8348, 0.1639, 0.624], ["N", 0.1653, 0.6636, 0.6107], ["N", 0.334, 0.9933, 0.6132], ["N", 0.1655, 0.1631, 0.6107], ["N", 0.3345, 0.497, 0.6105], ["N", 0.5026, 0.8285, 0.6125], ["N", 0.4913, 0.3271, 0.6081], ["N", 0.6659, 0.6586, 0.6106], ["N", 0.8262, 0.9907, 0.6118], ["N", 0.6689, 0.1613, 0.6098], ["N", 0.8254, 0.4884, 0.6121], ["N", 0.9935, 0.8247, 0.6096], ["N", 0.9993, 0.3312, 0.6097], ["Ga", 0.1667, 0.6665, 0.5672], ["Ga", 0.334, 0.9999, 0.5683], ["Ga", 0.1675, 0.1669, 0.5674], ["Ga", 0.334, 0.4995, 0.5671], ["Ga", 0.5013, 0.8333, 0.5682], ["Ga", 0.4986, 0.3328, 0.5662], ["Ga", 0.6669, 0.666, 0.5675], ["Ga", 0.8313, 0.9981, 0.5677], ["Ga", 0.6669, 0.1661, 0.567], ["Ga", 0.8318, 0.4984, 0.5679], ["Ga", 0.9986, 0.8316, 0.5667], ["Ga", 0.9998, 0.3333, 0.5668], ["N", 0.0, 0.5, 0.5529], ["N", 0.1667, 0.8333, 0.5529], ["N", 0.0, 0.0, 0.5529], ["N", 0.1667, 0.3333, 0.5529], ["N", 0.3333, 0.6667, 0.5529], ["N", 0.3333, 0.1667, 0.5529], ["N", 0.5, 0.5, 0.5529], ["N", 0.6667, 0.8333, 0.5529], ["N", 0.5, 0.0, 0.5529], ["N", 0.6667, 0.3333, 0.5529], ["N", 0.8333, 0.6667, 0.5529], ["N", 0.8333, 0.1667, 0.5529], ["Ga", 0.0, 0.5, 0.5093], ["Ga", 0.1667, 0.8333, 0.5093], ["Ga", 0.0, 0.0, 0.5093], ["Ga", 0.1667, 0.3333, 0.5093], ["Ga", 0.3333, 0.6667, 0.5093], ["Ga", 0.3333, 0.1667, 0.5093], ["Ga", 0.5, 0.5, 0.5093], ["Ga", 0.6667, 0.8333, 0.5093], ["Ga", 0.5, 0.0, 0.5093], ["Ga", 0.6667, 0.3333, 0.5093], ["Ga", 0.8333, 0.6667, 0.5093], ["Ga", 0.8333, 0.1667, 0.5093], ["N", 0.1667, 0.6667, 0.495], ["N", 0.3333, 1.0, 0.495], ["N", 0.1667, 0.1667, 0.495], ["N", 0.3333, 0.5, 0.495], ["N", 0.5, 0.8333, 0.495], ["N", 0.5, 0.3333, 0.495], ["N", 0.6667, 0.6667, 0.495], ["N", 0.8333, 1.0, 0.495], ["N", 0.6667, 0.1667, 0.495], ["N", 0.8333, 0.5, 0.495], ["N", 0.0, 0.8333, 0.495], ["N", 1.0, 0.3333, 0.495], ["Ga", 0.1667, 0.6667, 0.4514], ["Ga", 0.3333, 1.0, 0.4514], ["Ga", 0.1667, 0.1667, 0.4514], ["Ga", 0.3333, 0.5, 0.4514], ["Ga", 0.5, 0.8333, 0.4514], ["Ga", 0.5, 0.3333, 0.4514], ["Ga", 0.6667, 0.6667, 0.4514], ["Ga", 0.8333, 1.0, 0.4514], ["Ga", 0.6667, 0.1667, 0.4514], ["Ga", 0.8333, 0.5, 0.4514], ["Ga", 0.0, 0.8333, 0.4514], ["Ga", 1.0, 0.3333, 0.4514], ["N", 0.0, 0.5, 0.4372], ["N", 0.1667, 0.8333, 0.4372], ["N", 0.0, 0.0, 0.4372], ["N", 0.1667, 0.3333, 0.4372], ["N", 0.3333, 0.6667, 0.4372], ["N", 0.3333, 0.1667, 0.4372], ["N", 0.5, 0.5, 0.4372], ["N", 0.6667, 0.8333, 0.4372], ["N", 0.5, 0.0, 0.4372], ["N", 0.6667, 0.3333, 0.4372], ["N", 0.8333, 0.6667, 0.4372], ["N", 0.8333, 0.1667, 0.4372], ["Ga", 0.0, 0.5, 0.3936], ["Ga", 0.1667, 0.8333, 0.3936], ["Ga", 0.0, 0.0, 0.3936], ["Ga", 0.1667, 0.3333, 0.3936], ["Ga", 0.3333, 0.6667, 0.3936], ["Ga", 0.3333, 0.1667, 0.3936], ["Ga", 0.5, 0.5, 0.3936], ["Ga", 0.6667, 0.8333, 0.3936], ["Ga", 0.5, 0.0, 0.3936], ["Ga", 0.6667, 0.3333, 0.3936], ["Ga", 0.8333, 0.6667, 0.3936], ["Ga", 0.8333, 0.1667, 0.3936], ["N", 0.1667, 0.6667, 0.3793], ["N", 0.3333, 1.0, 0.3793], ["N", 0.1667, 0.1667, 0.3793], ["N", 0.3333, 0.5, 0.3793], ["N", 0.5, 0.8333, 0.3793], ["N", 0.5, 0.3333, 0.3793], ["N", 0.6667, 0.6667, 0.3793], ["N", 0.8333, 1.0, 0.3793], ["N", 0.6667, 0.1667, 0.3793], ["N", 0.8333, 0.5, 0.3793], ["N", 0.0, 0.8333, 0.3793], ["N", 1.0, 0.3333, 0.3793], ["H", 0.3333, 1.0, 0.3566], ["H", 0.1667, 0.1667, 0.3566], ["H", 0.3333, 0.5, 0.3566], ["H", 0.5, 0.8333, 0.3566], ["H", 0.6667, 0.6667, 0.3566], ["H", 0.6667, 0.1667, 0.3566], ["H", 0.8333, 0.5, 0.3566], ["H", 0.0, 0.8333, 0.3566], ["H", 1.0, 0.3333, 0.3566], ["Ga", 0.0008, 0.504, 0.0003], ["Ga", 0.1737, 0.8433, 0.9978], ["Ga", 0.0023, 0.007, 0.0015], ["Ga", 0.1682, 0.339, 0.0027], ["Ga", 0.3363, 0.6715, 0.0019], ["Ga", 0.3426, 0.1726, 0.9971], ["Ga", 0.5063, 0.5103, 0.9995], ["Ga", 0.671, 0.8406, 0.0009], ["Ga", 0.5046, 0.0049, 0.0005], ["Ga", 0.6674, 0.3391, 0.0008], ["Ga", 0.8377, 0.6768, 0.0003], ["Ga", 0.8335, 0.1756, 0.999], ["N", 0.1683, 0.6736, 0.013], ["N", 0.3384, 0.0067, 0.0136], ["N", 0.1746, 0.1711, 0.0132], ["N", 0.3368, 0.5046, 0.0148], ["N", 0.5037, 0.8386, 0.0151], ["N", 0.5007, 0.3396, 0.0136], ["N", 0.6729, 0.6763, 0.0154], ["N", 0.8358, 0.0091, 0.0145], ["N", 0.6681, 0.1731, 0.0149], ["N", 0.8344, 0.5079, 0.0142], ["N", 0.0068, 0.841, 0.0136], ["N", 0.0, 0.3384, 0.0155], ["Ga", 0.1664, 0.6678, 0.0573], ["Ga", 0.334, 0.0011, 0.0572], ["Ga", 0.1687, 0.1671, 0.0574], ["Ga", 0.3344, 0.5007, 0.0581], ["Ga", 0.5011, 0.8345, 0.0582], ["Ga", 0.4995, 0.3337, 0.0573], ["Ga", 0.6676, 0.6679, 0.0581], ["Ga", 0.8332, 0.0014, 0.0578], ["Ga", 0.6671, 0.1674, 0.0579], ["Ga", 0.8332, 0.5011, 0.0577], ["Ga", 0.0011, 0.8339, 0.0575], ["Ga", 0.9989, 0.3335, 0.0582], ["N", 0.0, 0.5, 0.0721], ["N", 0.1667, 0.8333, 0.0721], ["N", 0.0, 0.0, 0.0721], ["N", 0.1667, 0.3333, 0.0721], ["N", 0.3333, 0.6667, 0.0721], ["N", 0.3333, 0.1667, 0.0721], ["N", 0.5, 0.5, 0.0721], ["N", 0.6667, 0.8333, 0.0721], ["N", 0.5, 0.0, 0.0721], ["N", 0.6667, 0.3333, 0.0721], ["N", 0.8333, 0.6667, 0.0721], ["N", 0.8333, 0.1667, 0.0721], ["Ga", 0.0, 0.5, 0.1157], ["Ga", 0.1667, 0.8333, 0.1157], ["Ga", 0.0, 0.0, 0.1157], ["Ga", 0.1667, 0.3333, 0.1157], ["Ga", 0.3333, 0.6667, 0.1157], ["Ga", 0.3333, 0.1667, 0.1157], ["Ga", 0.5, 0.5, 0.1157], ["Ga", 0.6667, 0.8333, 0.1157], ["Ga", 0.5, 0.0, 0.1157], ["Ga", 0.6667, 0.3333, 0.1157], ["Ga", 0.8333, 0.6667, 0.1157], ["Ga", 0.8333, 0.1667, 0.1157], ["N", 0.1667, 0.6667, 0.13], ["N", 0.3333, 1.0, 0.13], ["N", 0.1667, 0.1667, 0.13], ["N", 0.3333, 0.5, 0.13], ["N", 0.5, 0.8333, 0.13], ["N", 0.5, 0.3333, 0.13], ["N", 0.6667, 0.6667, 0.13], ["N", 0.8333, 1.0, 0.13], ["N", 0.6667, 0.1667, 0.13], ["N", 0.8333, 0.5, 0.13], ["N", 0.0, 0.8333, 0.13], ["N", 1.0, 0.3333, 0.13], ["Ga", 0.1667, 0.6667, 0.1736], ["Ga", 0.3333, 1.0, 0.1736], ["Ga", 0.1667, 0.1667, 0.1736], ["Ga", 0.3333, 0.5, 0.1736], ["Ga", 0.5, 0.8333, 0.1736], ["Ga", 0.5, 0.3333, 0.1736], ["Ga", 0.6667, 0.6667, 0.1736], ["Ga", 0.8333, 1.0, 0.1736], ["Ga", 0.6667, 0.1667, 0.1736], ["Ga", 0.8333, 0.5, 0.1736], ["Ga", 0.0, 0.8333, 0.1736], ["Ga", 1.0, 0.3333, 0.1736], ["N", 0.0, 0.5, 0.1878], ["N", 0.1667, 0.8333, 0.1878], ["N", 0.0, 0.0, 0.1878], ["N", 0.1667, 0.3333, 0.1878], ["N", 0.3333, 0.6667, 0.1878], ["N", 0.3333, 0.1667, 0.1878], ["N", 0.5, 0.5, 0.1878], ["N", 0.6667, 0.8333, 0.1878], ["N", 0.5, 0.0, 0.1878], ["N", 0.6667, 0.3333, 0.1878], ["N", 0.8333, 0.6667, 0.1878], ["N", 0.8333, 0.1667, 0.1878], ["Ga", 0.0, 0.5, 0.2314], ["Ga", 0.1667, 0.8333, 0.2314], ["Ga", 0.0, 0.0, 0.2314], ["Ga", 0.1667, 0.3333, 0.2314], ["Ga", 0.3333, 0.6667, 0.2314], ["Ga", 0.3333, 0.1667, 0.2314], ["Ga", 0.5, 0.5, 0.2314], ["Ga", 0.6667, 0.8333, 0.2314], ["Ga", 0.5, 0.0, 0.2314], ["Ga", 0.6667, 0.3333, 0.2314], ["Ga", 0.8333, 0.6667, 0.2314], ["Ga", 0.8333, 0.1667, 0.2314], ["N", 0.1667, 0.6667, 0.2457], ["N", 0.3333, 1.0, 0.2457], ["N", 0.1667, 0.1667, 0.2457], ["N", 0.3333, 0.5, 0.2457], ["N", 0.5, 0.8333, 0.2457], ["N", 0.5, 0.3333, 0.2457], ["N", 0.6667, 0.6667, 0.2457], ["N", 0.8333, 1.0, 0.2457], ["N", 0.6667, 0.1667, 0.2457], ["N", 0.8333, 0.5, 0.2457], ["N", 0.0, 0.8333, 0.2457], ["N", 1.0, 0.3333, 0.2457], ["H", 0.3333, 1.0, 0.2684], ["H", 0.1667, 0.1667, 0.2684], ["H", 0.3333, 0.5, 0.2684], ["H", 0.5, 0.8333, 0.2684], ["H", 0.6667, 0.6667, 0.2684], ["H", 0.6667, 0.1667, 0.2684], ["H", 0.8333, 0.5, 0.2684], ["H", 0.0, 0.8333, 0.2684], ["H", 1.0, 0.3333, 0.2684], ["O", 0.8415, 0.8509, 0.758], ["Ta", 0.1425, 0.5556, 0.7938], ["O", 0.7672, 0.2093, 0.7965], ["N", 0.5504, 0.8404, 0.9083], ["O", 0.3418, 0.0108, 0.845], ["Be", 0.0008, 0.5415, 0.9287], ["O", 0.9952, 0.9207, 0.9026], ["Be", 0.1688, 0.6739, 0.8793], ["N", 0.8395, 0.765, 0.8159], ["O", 0.8337, 0.023, 0.9168], ["Be", 0.6534, 0.8281, 0.6958], ["O", 0.6481, 0.1398, 0.9026], ["O", 0.1357, 0.3289, 0.9627], ["N", 0.6845, 0.2014, 0.7128], ["Be", 0.5564, 0.8761, 0.739], ["Be", 0.754, 0.757, 0.7846], ["Ta", 0.5302, 0.8475, 0.8648], ["N", 0.8243, 0.1919, 0.9561], ["O", 0.9532, 0.1877, 0.7614], ["Be", 0.4274, 0.1741, 0.849], ["O", 0.4671, 0.9709, 0.7953], ["N", 0.1603, 0.659, 0.7119], ["Ta", 0.8778, 0.0129, 0.7404], ["Ta", 0.0013, 0.2132, 0.9365], ["O", 0.208, 0.3331, 0.8666], ["O", 0.5206, 0.4644, 0.6646], ["Be", 0.7359, 0.1018, 0.6876], ["Ta", 0.0038, 0.7486, 0.8296], ["Be", 0.6918, 0.6092, 0.9439], ["O", 0.9978, 0.9847, 0.6633], ["Ta", 0.9907, 0.6524, 0.6918], ["O", 0.0299, 0.3401, 0.8171], ["Ta", 0.1249, 0.109, 0.8781], ["O", 0.8434, 0.4414, 0.9155], ["Be", 0.6564, 0.601, 0.6784], ["O", 0.0201, 0.5281, 0.6657], ["O", 0.5501, 0.3722, 0.9087], ["O", 0.2795, 0.1699, 0.669], ["O", 0.1229, 0.5328, 0.8626], ["O", 0.8187, 0.6329, 0.6682], ["O", 0.2813, 0.005, 0.7595], ["O", 0.327, 0.5101, 0.721], ["O", 0.6304, 0.549, 0.7169], ["O", 0.1445, 0.3586, 0.6637], ["O", 0.3687, 0.5191, 0.9117], ["O", 0.4365, 0.4025, 0.7643], ["Ta", 0.8621, 0.8742, 0.9314], ["Ta", 0.7198, 0.4071, 0.8837], ["Be", 0.6712, 0.1714, 0.867], ["O", 0.5881, 0.6699, 0.7792], ["Ta", 0.3296, 0.0175, 0.7998], ["O", 0.3074, 0.9873, 0.7006], ["Ta", 0.4927, 0.6739, 0.9378], ["O", 0.1107, 0.8236, 0.6646], ["Be", 0.4792, 0.6691, 0.8024], ["O", 0.5863, 0.2541, 0.8585], ["O", 0.1993, 0.8825, 0.9572], ["O", 0.6749, 0.9678, 0.761], ["O", 0.5765, 0.0016, 0.6687], ["O", 0.0048, 0.5925, 0.8137], ["O", 0.1359, 0.8732, 0.8045], ["O", 0.491, 0.2769, 0.7097], ["Be", 0.1907, 0.8145, 0.926], ["Ta", 0.5002, 0.5615, 0.7411], ["O", 0.6986, 0.6884, 0.9137], ["O", 0.8562, 0.1864, 0.665], ["Ta", 0.654, 0.0233, 0.9314], ["O", 0.708, 0.8133, 0.8657], ["O", 0.8559, 0.5164, 0.7186], ["O", 0.0294, 0.3404, 0.7097], ["O", 0.3833, 0.1732, 0.9546], ["Be", 0.0126, 0.3243, 0.7426], ["O", 0.6725, 0.8501, 0.9585], ["Ta", 0.2039, 0.5244, 0.6935], ["O", 0.3294, 0.2044, 0.8709], ["Ta", 0.1326, 0.0002, 0.6893], ["O", 0.7788, 0.5824, 0.8688], ["N", 0.5421, 0.5498, 0.9589], ["O", 0.5266, 0.5382, 0.8633], ["Ta", 0.3908, 0.4024, 0.8854], ["N", 0.8426, 0.0319, 0.8097], ["O", 0.5407, 0.7946, 0.8237], ["Be", 0.6833, 0.6608, 0.877], ["O", 0.1257, 0.6651, 0.9142], ["O", 0.97, 0.1258, 0.864], ["O", 0.1475, 0.1782, 0.9164], ["O", 0.2144, 0.7282, 0.7716], ["O", 0.8297, 0.3153, 0.8641], ["O", 0.9639, 0.4826, 0.9605], ["Ta", 0.6622, 0.0238, 0.8011], ["O", 0.0634, 0.4528, 0.7613], ["Be", 0.9994, 0.2758, 0.6787], ["Ta", 0.8616, 0.9237, 0.8388], ["O", 0.326, 0.6433, 0.6651], ["O", 0.114, 0.7726, 0.8642], ["O", 0.3408, 0.7895, 0.8694], ["O", 0.0499, 0.9588, 0.8475], ["O", 0.4161, 0.2126, 0.8078], ["O", 0.3619, 0.6799, 0.9613], ["O", 0.0616, 0.8243, 0.718], ["O", 0.5215, 0.0041, 0.9596], ["Be", 0.4565, 0.3059, 0.676], ["O", 0.6671, 0.3386, 0.9592], ["O", 0.438, 0.9, 0.7301], ["O", 0.6277, 0.032, 0.8497], ["O", 0.2812, 0.9529, 0.907], ["N", 0.5326, 0.2197, 0.6575], ["O", 0.0472, 0.0581, 0.72], ["Be", 0.2778, 0.9063, 0.8723], ["O", 0.0149, 0.3299, 0.9059], ["O", 0.6315, 0.3415, 0.767], ["O", 0.7652, 0.9873, 0.7055], ["O", 0.3193, 0.578, 0.7999], ["O", 0.6583, 0.7527, 0.6682], ["O", 0.5649, 0.7559, 0.7238], ["Be", 0.528, 0.2953, 0.9419], ["Ta", 0.6738, 0.3625, 0.7274], ["Be", 0.305, 0.0232, 0.9392], ["O", 0.8372, 0.7103, 0.9586], ["Be", 0.8148, 0.3546, 0.9485], ["O", 0.9789, 0.0136, 0.9604], ["Ta", 0.2475, 0.8364, 0.7352], ["Be", 0.9174, 0.2097, 0.7968], ["Ta", 0.0222, 0.3452, 0.8605], ["Ta", 0.5067, 0.1064, 0.6912], ["Be", 0.4931, 0.3208, 0.7813]]}, "definitions": "The barrier for holes is the channel's valence edge less the insulator's, and that for electrons is the insulator's conduction edge less the channel's. By our own rule, the glass's valence edge passes over one filled level for every 20 anions, which in oxides usually puts it 0.2 to 0.7 eV under the highest, and with nitrogen can put it further. Its conduction edge passes over up to as many empty levels that are spread over fewer than ten atoms.", "run_times": ["r²SCAN and HSE06 on the channel's crystal (4 atoms): 11 s on 16 vCPUs (Intel Xeon).", "melt, quench and vibrations of the glass with PET-MAD, 6 runs (112 atoms): 2,240 to 4,378 s each on 4 vCPUs (AMD EPYC).", "r²SCAN relaxation of the glass in the DFT code, 6 runs (112 atoms): 217 to 335 s each on 16 vCPUs (Intel Xeon).", "levels of the glass in the DFT code, once with HSE06 and twice with dielectric-dependent PBE0, 6 runs (112 atoms): 156 to 356 s each on 16 vCPUs (AMD EPYC, Intel Xeon).", "melt and quench of the insulator on the channel with PET-MAD, 10 runs (294 atoms): 914 to 3,107 s each on 16 vCPUs (AMD EPYC, Intel Xeon).", "r²SCAN relaxation of the stack in the DFT code, 10 runs (384 atoms): 375 to 1,155 s each on 16 vCPUs (AMD EPYC, Intel Xeon)."]}